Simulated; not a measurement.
{"material": "amorphous SiO₂/largely crystalline HfO₂ with an oxide layer of 75% Ba and 25% Gd", "family": "dipole layers between amorphous silica and largely crystalline hafnia", "design": {"dopant": "Gd", "codopant": "Ba", "share": 75}, "added_cations_1e14_per_cm2": {"Ba": 5.44, "Gd": 1.81}, "method": "Learned potentials made this structure. NEP89 quenched the two films, and PET-MAD relaxed them, and then, with every mass set to 25 u, melted the middle of the stack at 5000 K, held it at 3200 K for 4.5 ps, cooled it to 1400 K in 9 ps and then to 100 K, and relaxed it. r²SCAN in VASP at 420 eV (PAW, Γ point, dipole correction) then relaxed it for up to 12 steps, towards 0.12 eV/Å. Atoms tagged 0 stayed where the potentials put them, and those tagged 2 moved as one body. A threshold shift is the vacuum step of a blank, which is the same stack with a layer of HfO₂, less this stack's. The learned potential is poor for open 4f shells, so it melted Y in place of Gd, and only the DFT relaxation tells the two apart. There Gd is trivalent, with its 4f electrons held in the core, so their levels are left out of the gap. Our DFT code has no PAW file of Eu, Gd or Yb with 4f in the core, so VASP calculated these cells. The undoped ones are our DFT code's.", "check_against_measurements": "This method missed its check: for six elements, differences between mean shifts were 0.32 V off, where 0.25 was allowed and predicting no change gives 0.44. That supports a large change's direction, and not its size. The other quantities are unchecked. No measured shift was compared for Ba. Measured with Gd alone, in other stacks: about −0.35 V from a cap of unknown dose, though +0.11 V without the gate's silicon overlayer (Caraveo-Frescas et al., Applied Physics Letters, 2012).", "limits": "There is no silicon channel, gate metal or fixed charge, and the layer was put at the interface by hand. The potentials have no explicit long-range electrostatics. PET-MAD's energies favour large dipoles more than r²SCAN's do, so it probably exaggerates differences between layers. The slab's free faces can set its gap. The melt's height is fixed by an assumed volume for each oxide, which the added thickness mostly repeats.", "note": "This is one small glass. Its step scatters from glass to glass by 0.6 to 1.2 V, depending on the layer, so only the mean of many is a prediction. A state's shares are of its weight inside VASP's PAW spheres, and another division would give other shares.", "zero_of_the_shifts": "The blank only adds HfO₂ to HfO₂, which should shift nothing, yet its vacuum step lies 0.26 ± 0.05 V from that of the stack with no layer, for an unknown cause. So the zero of these shifts is unsure by about that much, and those from the blank were mostly more negative than the measured ones.", "threshold_shift_of_all_cells_V": {"mean": -1.005, "standard_error": 0.079, "cells": 126, "mean_from_the_stack_with_no_layer": -0.74}, "r2SCAN": {"vacuum_step_hafnia_less_silica_eV": -1.304, "slab_gap_eV": 3.91, "highest_filled_state_shares": {"O": 0.96, "Si": 0.01, "Hf": 0.0, "Ba": 0.03, "Gd": 0.0}, "lowest_empty_state_shares": {"O": 0.15, "Si": 0.0, "Hf": 0.84, "Ba": 0.0, "Gd": 0.0}, "threshold_shift_V": 0.388, "largest_force_left_eV_per_angstrom": 0.584, "dopants": {"Ba": {"effective_coordination_number": 5.38, "oxygen_bond_angstrom": 2.758, "share_of_its_oxygens_on_Si": 0.67, "share_of_its_oxygens_on_Hf": 0.42}, "Gd": {"effective_coordination_number": 5.24, "oxygen_bond_angstrom": 2.251, "share_of_its_oxygens_on_Si": 0.55, "share_of_its_oxygens_on_Hf": 0.55}}, "Si_O_Si_bridges": 41, "oxygens_on_one_Si": 14, "O_O_bonds": 0}, "structure_from_the_learned_potentials": {"cell_angstrom": [10.5, 10.5, 30.0], "elements": "O O O O O O O O O O Si O O Si O Si O Si Si Si O O Si O Si Si O O O O O O O O O Si Si Si Si O O O O Si Si Si Si O O O O O O Si O Si Si Si O Si Si O O O Si O O O O O O O O O Hf O O Hf O O O O Hf Hf O Hf Hf O O O O O O O Hf Hf Hf O O O Hf O O O O Hf O O O O O Hf Hf O O O O Hf O O O Hf Hf O O Hf Hf O O O Hf O Hf O O Hf Hf O Hf O Hf O O O Ba O O O Ba Ba O O Ba Gd O O O Ba Ba O Gd", "tags": "11111101011001100110110011000111111010000000110010101101010001010100000021221212222211112112111112211221111222121222221121212211222221111121221111111111111111111", "positions_angstrom": [[2.23, 4.775, 11.927], [7.387, 5.688, 14.677], [8.816, 9.713, 10.531], [0.903, 0.375, 10.375], [10.133, 5.325, 11.205], [0.365, 4.901, 13.748], [4.453, 9.65, 6.909], [5.786, 1.004, 13.359], [8.537, 1.467, 6.46], [8.398, 7.13, 10.837], [5.871, 2.693, 13.171], [7.376, 3.233, 5.147], [0.946, 4.693, 7.149], [2.858, 3.314, 12.379], [5.681, 0.299, 10.821], [6.876, 3.673, 9.07], [5.668, 2.308, 6.672], [5.757, 10.171, 12.333], [1.092, 2.095, 10.428], [7.638, 4.477, 6.188], [7.643, 4.675, 10.111], [6.985, 2.108, 9.504], [7.037, 1.801, 5.932], [3.736, 7.984, 8.968], [1.508, 4.196, 14.776], [10.091, 10.187, 9.66], [4.227, 7.091, 6.561], [0.634, 2.072, 6.74], [2.06, 8.692, 7.042], [8.014, 3.423, 16.07], [4.477, 3.317, 12.512], [4.704, 6.632, 11.073], [2.402, 0.589, 16.579], [10.334, 2.596, 11.203], [0.986, 7.147, 12.635], [10.15, 5.696, 7.173], [6.848, 4.399, 15.504], [1.544, 3.213, 7.478], [5.978, 0.838, 9.319], [6.539, 0.26, 5.555], [0.088, 8.867, 8.874], [5.784, 6.479, 8.538], [7.687, 3.846, 7.686], [4.573, 2.698, 7.798], [1.064, 0.079, 15.724], [5.098, 7.344, 9.737], [0.469, 8.68, 7.292], [9.09, 5.178, 6.047], [6.328, 8.437, 9.996], [5.279, 3.87, 8.713], [3.961, 10.327, 18.786], [10.352, 9.984, 6.517], [2.475, 2.134, 11.339], [7.667, 8.581, 10.887], [9.738, 0.863, 8.647], [0.831, 5.601, 12.279], [5.798, 6.813, 6.93], [8.918, 5.698, 10.187], [4.536, 1.378, 8.754], [9.944, 0.983, 7.047], [3.575, 8.362, 7.379], [4.56, 9.248, 12.81], [6.461, 5.6, 6.101], [2.153, 3.009, 13.825], [6.073, 9.755, 6.772], [8.423, 1.164, 18.33], [9.519, 5.755, 8.666], [6.605, 8.215, 6.62], [3.15, 3.108, 7.137], [6.627, 10.364, 8.188], [1.504, 2.949, 9.066], [10.481, 7.232, 6.775], [4.601, 1.312, 23.036], [8.978, 4.636, 18.709], [1.098, 8.033, 24.425], [1.096, 9.287, 22.842], [8.103, 6.668, 20.071], [6.347, 5.448, 23.325], [6.311, 5.124, 21.282], [1.101, 6.561, 23.037], [6.347, 4.074, 24.795], [8.094, 9.289, 22.842], [9.848, 5.45, 23.325], [4.6, 2.781, 24.427], [3.798, 2.621, 17.587], [1.271, 3.963, 20.578], [9.192, 9.762, 17.594], [10.002, 5.142, 21.159], [8.098, 6.564, 23.035], [8.001, 9.427, 19.328], [3.081, 2.733, 20.349], [1.101, 4.035, 22.845], [2.624, 8.251, 20.601], [6.314, 10.498, 21.147], [2.893, 9.036, 17.328], [1.106, 9.579, 20.687], [2.577, 1.528, 18.637], [2.85, 1.634, 24.853], [2.848, 4.074, 24.803], [3.133, 7.06, 17.863], [8.113, 4.345, 20.616], [9.843, 1.635, 24.852], [2.85, 6.885, 24.853], [5.062, 7.817, 19.946], [10.32, 7.941, 20.504], [3.377, 6.601, 19.791], [9.6, 7.644, 17.685], [6.348, 9.325, 24.8], [8.098, 1.317, 23.026], [4.598, 6.563, 23.034], [2.79, 0.17, 21.233], [9.846, 0.199, 23.326], [4.833, 3.772, 20.698], [6.347, 6.882, 24.852], [9.848, 6.885, 24.851], [4.604, 9.288, 22.84], [4.595, 4.036, 22.844], [2.848, 0.199, 23.325], [1.377, 5.522, 19.267], [4.55, 5.012, 19.179], [1.097, 1.312, 23.042], [4.485, 9.576, 20.627], [4.6, 8.033, 24.425], [4.485, 8.969, 16.311], [2.848, 9.326, 24.794], [8.098, 2.783, 24.421], [7.982, 1.126, 20.251], [9.177, 2.625, 20.67], [8.098, 4.041, 22.839], [6.353, 1.632, 24.85], [8.097, 8.033, 24.426], [9.846, 4.076, 24.796], [6.35, 0.196, 23.324], [2.919, 5.175, 21.249], [0.945, 2.717, 18.963], [9.978, 6.353, 19.146], [8.439, 8.433, 20.921], [7.81, 9.39, 16.386], [1.098, 2.784, 24.429], [6.573, 2.744, 20.242], [2.849, 5.446, 23.33], [9.843, 9.326, 24.797], [10.229, 0.705, 16.482], [1.151, 8.963, 16.15], [6.463, 7.398, 17.696], [5.792, 3.306, 14.72], [9.652, 10.406, 21.177], [2.692, 5.2, 15.202], [2.125, 9.447, 12.271], [4.902, 6.58, 13.442], [0.914, 0.238, 14.152], [1.23, 10.202, 18.829], [5.577, 0.804, 16.259], [9.663, 2.862, 17.426], [7.13, 9.177, 12.345], [0.655, 3.614, 15.993], [5.788, 5.058, 16.583], [9.591, 7.175, 14.81], [9.443, 2.326, 13.433], [7.233, 3.064, 12.521], [3.745, 4.704, 17.08]]}, "structure_after_r2SCAN": {"cell_angstrom": [10.5, 10.5, 30.0], "elements": "O O O O O O O O O O Si O O Si O Si O Si Si Si O O Si O Si Si O O O O O O O O O Si Si Si Si O O O O Si Si Si Si O O O O O O Si O Si Si Si O Si Si O O O Si O O O O O O O O O Hf O O Hf O O O O Hf Hf O Hf Hf O O O O O O O Hf Hf Hf O O O Hf O O O O Hf O O O O O Hf Hf O O O O Hf O O O Hf Hf O O Hf Hf O O O Hf O Hf O O Hf Hf O Hf O Hf O O O Ba O O O Ba Ba O O Ba Gd O O O Ba Ba O Gd", "tags": "11111101011001100110110011000111111010000000110010101101010001010100000021221212222211112112111112211221111222121222221121212211222221111121221111111111111111111", "positions_angstrom": [[2.368, 4.522, 11.814], [7.096, 5.452, 14.878], [8.797, 9.701, 10.507], [0.881, 0.343, 10.379], [10.203, 5.283, 11.171], [0.497, 4.585, 13.63], [4.453, 9.65, 6.909], [6.011, 0.935, 13.272], [8.537, 1.467, 6.46], [8.457, 7.09, 10.845], [5.955, 2.611, 13.16], [7.376, 3.233, 5.147], [0.946, 4.693, 7.149], [2.99, 3.056, 12.23], [5.662, 0.207, 10.778], [6.876, 3.673, 9.07], [5.668, 2.308, 6.672], [5.807, 10.11, 12.293], [1.186, 2.032, 10.401], [7.638, 4.477, 6.188], [7.664, 4.655, 10.118], [6.978, 2.11, 9.54], [7.037, 1.801, 5.932], [3.736, 7.984, 8.968], [1.574, 3.748, 14.623], [10.081, 10.182, 9.658], [4.227, 7.091, 6.561], [0.634, 2.072, 6.74], [2.06, 8.692, 7.042], [8.189, 2.985, 15.579], [4.597, 3.141, 12.391], [4.614, 6.78, 11.11], [2.27, -0.119, 16.267], [10.57, 2.642, 11.309], [1.282, 6.858, 12.586], [10.15, 5.696, 7.173], [6.919, 3.977, 15.519], [1.544, 3.213, 7.478], [5.978, 0.838, 9.319], [6.539, 0.26, 5.555], [0.088, 8.867, 8.874], [5.784, 6.479, 8.538], [7.687, 3.846, 7.686], [4.573, 2.698, 7.798], [0.94, -0.481, 15.333], [5.102, 7.34, 9.737], [0.469, 8.68, 7.292], [9.09, 5.178, 6.047], [6.376, 8.384, 9.952], [5.279, 3.87, 8.713], [3.729, 9.36, 18.396], [10.352, 9.984, 6.517], [2.674, 1.945, 11.105], [7.697, 8.526, 10.863], [9.738, 0.863, 8.647], [0.978, 5.34, 12.206], [5.798, 6.813, 6.93], [8.966, 5.646, 10.194], [4.536, 1.378, 8.754], [9.944, 0.983, 7.047], [3.575, 8.362, 7.379], [4.588, 9.318, 12.94], [6.461, 5.6, 6.101], [2.256, 2.61, 13.616], [6.073, 9.755, 6.772], [8.387, 0.441, 17.942], [9.519, 5.755, 8.666], [6.605, 8.215, 6.62], [3.15, 3.108, 7.137], [6.627, 10.364, 8.188], [1.504, 2.949, 9.066], [10.481, 7.232, 6.775], [4.37, 0.469, 22.632], [8.787, 3.887, 18.383], [0.867, 7.19, 24.022], [0.865, 8.444, 22.439], [7.861, 5.962, 19.67], [6.116, 4.605, 22.922], [6.081, 4.303, 20.868], [0.87, 5.718, 22.634], [6.116, 3.23, 24.392], [7.864, 8.446, 22.439], [9.617, 4.607, 22.922], [4.369, 1.938, 24.024], [3.877, 1.6, 17.466], [1.056, 3.151, 20.226], [9.221, 9.1, 17.199], [9.751, 4.339, 20.802], [7.867, 5.721, 22.632], [7.898, 8.716, 18.858], [2.899, 1.906, 20.073], [0.87, 3.192, 22.442], [2.402, 7.393, 20.32], [6.15, 9.547, 20.729], [2.569, 8.27, 16.93], [0.882, 8.72, 20.325], [2.478, 0.652, 18.458], [2.619, 0.79, 24.45], [2.617, 3.231, 24.4], [2.65, 6.4, 17.539], [7.898, 3.539, 20.215], [9.612, 0.792, 24.449], [2.619, 6.042, 24.45], [4.783, 6.918, 19.523], [10.074, 7.145, 20.201], [3.036, 5.763, 19.332], [9.502, 6.925, 17.374], [6.116, 8.482, 24.397], [7.868, 0.474, 22.624], [4.367, 5.72, 22.63], [2.57, -0.651, 20.792], [9.615, -0.644, 22.923], [4.626, 2.967, 20.302], [6.116, 6.039, 24.449], [9.617, 6.042, 24.448], [4.373, 8.445, 22.437], [4.364, 3.193, 22.441], [2.617, -0.644, 22.922], [1.102, 4.699, 18.939], [4.191, 4.165, 18.781], [0.866, 0.468, 22.639], [4.255, 8.638, 20.251], [4.369, 7.19, 24.022], [4.123, 8.07, 15.806], [2.617, 8.483, 24.391], [7.867, 1.94, 24.018], [7.801, 0.342, 19.814], [8.979, 1.838, 20.268], [7.867, 3.198, 22.436], [6.122, 0.789, 24.447], [7.866, 7.19, 24.023], [9.616, 3.233, 24.393], [6.119, -0.647, 22.921], [2.676, 4.355, 20.867], [0.84, 1.861, 18.656], [9.76, 5.617, 18.819], [8.178, 7.721, 20.498], [7.89, 8.694, 15.932], [0.867, 1.941, 24.026], [6.359, 1.901, 19.871], [2.618, 4.603, 22.927], [9.612, 8.483, 24.394], [10.111, 0.185, 16.039], [0.75, 8.406, 15.813], [6.417, 6.807, 17.348], [5.65, 3.097, 14.742], [9.445, 9.617, 20.798], [2.854, 4.62, 15.1], [2.312, 9.079, 11.844], [4.556, 6.348, 13.537], [0.971, -0.284, 13.764], [0.983, 9.36, 18.448], [5.18, -0.147, 15.718], [9.628, 2.204, 17.109], [7.149, 9.101, 12.306], [0.696, 3.036, 15.736], [6.148, 4.21, 16.952], [9.373, 6.745, 14.49], [9.436, 1.837, 13.311], [7.324, 3.159, 12.667], [4.067, 3.589, 16.651]]}, "run_times": ["melt and quench of 2 cells with the learned potential PET-MAD, 64 runs (161 atoms): 1,948 to 7,378 s each on 4 vCPUs (AMD EPYC, Intel Xeon).", "r²SCAN relaxation in VASP, 126 runs (161 atoms): 1,208 to 7,001 s each on 16 vCPUs (AMD EPYC, Intel Xeon).", "HSE06 single point in VASP, 4 runs (161 atoms): 1,937 to 2,268 s each on 16 vCPUs (AMD EPYC)."]}